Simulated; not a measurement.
{"formula": "Mn", "space_group": "Cmcm", "property": "altermagnetism and spin splitting", "method": {"name": "r²SCAN", "program": "dft", "known_error": "Its classing of a given order agreed with a second analysis for all 137 antiferromagnets in our tests, so it is as sure as the calculated order and structure."}, "notes": ["The remaining notes are on the crystal's structure and ground state.", "r²SCAN can give a metal moments that are too large, or that the real one lacks, and can choose the wrong order.", "r²SCAN's large moments on Mn made several metals' volumes over 5% too large in our tests."], "values": {"is_altermagnet": false, "largest_spin_moment_within_a_sphere_μB": 3.78}, "measured": ["Measured on Mn (I-43m): ordered moment 0.2 μB (for Mn).", "Measured on Mn (I-43m): ordered moment 1.7 μB (for Mn).", "Measured on Mn (α (A12), I-43m): ordered moment 0.5 μB (for Mn, 24g2 site)."], "structure": {"cell": {"a": 2.822, "b": 4.683, "c": 4.443}, "sites": [["Mn", "4c", 0, 0.1907, 0.25]], "relaxed_in": "r²SCAN", "starting_structure": "a calculated one from the Alexandria database"}, "ground_state": {"method": "r²SCAN", "program": "dft", "energy_above_hull_meV_per_atom": 0, "magnetic_order": "antiferromagnetic"}, "notes_on_the_results": {"notes": ["In the calculated order, spins are opposed in all of the Mn–Mn pairs at 2.69 Å and in all at 2.73 Å. The real crystal's pattern can be another.", "It isn't an altermagnet, since a translation takes one spin's atoms to the other's, which makes the two spins' bands the same at every k-point. None of the orders that were searched is one.", "The remaining notes are on the crystal's structure and ground state.", "The crystal's relaxation began in space group P6_3/mmc with 2 atoms in the primitive cell, and didn't keep that symmetry."]}}